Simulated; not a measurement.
{"formula": "CaMg14FeO16", "space_group": "Pmmm", "property": "relaxed structure and formation energy", "method": {"name": "r²SCAN+U (U = 2.5 eV on Fe)", "program": "dft", "known_error": "On oxides and halides with a U in our tests, it missed measured formation enthalpies by 0.03 eV per atom and volumes by 1% on average. Its competing phases and elements may have used any of our builds. Put on one zero, their energies agreed within 0.13 meV per atom in nine of ten, but about one magnetic run in fifty ended in another state."}, "notes": ["A learned potential took the relaxation's first steps, and DFT finished it. No distortion of lower symmetry was looked for, except any that an order of spins or orbitals brings, so the crystal may be unstable against one.", "The hull is built from a list of measured and predicted phases of these elements, in the same method. Most of those were relaxed by a learned potential and then loosely by DFT, which in a few left the potential's cell as it was.", "The energies of the metals with a U, and of O₂, F₂ and Cl₂, each have a shift that is fitted to measured formation enthalpies.", "A label such as Mg1 counts that element's sites, in the structure's order.", "The formation energy is relative to fcc Ca, hcp Mg, Fe's fitted energy and O₂'s fitted energy.", "In our tests on oxides, the gap in r²SCAN with a U missed measured ones by 0.5 eV on average, and was about as often too wide as too narrow.", "r²SCAN+U can choose the wrong magnetic order, or give one to a crystal that really has none."], "caution": "Some of these results are doubtful; see the notes after them.", "structure": {"cell": {"a": 4.289, "b": 8.482, "c": 8.532}, "sites": [["Ca", "1a", 0, 0, 0], ["Mg", "1c", 0, 0, 0.5], ["Mg", "1g", 0, 0.5, 0.5], ["Mg", "2o", 0.5, 0.2558, 0], ["Mg", "2p", 0.5, 0.2513, 0.5], ["Mg", "2s", 0.5, 0, 0.2561], ["Mg", "2t", 0.5, 0.5, 0.2502], ["Mg", "4u", 0, 0.2536, 0.2552], ["Fe", "1e", 0, 0.5, 0], ["O", "1b", 0.5, 0, 0], ["O", "1d", 0.5, 0, 0.5], ["O", "1f", 0.5, 0.5, 0], ["O", "1h", 0.5, 0.5, 0.5], ["O", "2m", 0, 0.2622, 0], ["O", "2n", 0, 0.2511, 0.5], ["O", "2q", 0, 0, 0.2635], ["O", "2r", 0, 0.5, 0.2601], ["O", "4v", 0.5, 0.25, 0.2495]], "relaxed_in": "r²SCAN+U (U = 2.5 eV on Fe)", "before_relaxation": {"source": "a calculated one from the Materials Project", "space_group": "Pmmm", "cell": {"a": 4.336, "b": 8.588, "c": 8.624}, "sites": [["Ca", "1a", 0, 0, 0], ["Mg", "1c", 0, 0, 0.5], ["Mg", "1g", 0, 0.5, 0.5], ["Mg", "2o", 0.5, 0.2559, 0], ["Mg", "2p", 0.5, 0.2511, 0.5], ["Mg", "2s", 0.5, 0, 0.2557], ["Mg", "2t", 0.5, 0.5, 0.2499], ["Mg", "4u", 0, 0.2534, 0.2544], ["Fe", "1e", 0, 0.5, 0], ["O", "1b", 0.5, 0, 0], ["O", "1d", 0.5, 0, 0.5], ["O", "1f", 0.5, 0.5, 0], ["O", "1h", 0.5, 0.5, 0.5], ["O", "2m", 0, 0.2616, 0], ["O", "2n", 0, 0.2514, 0.5], ["O", "2q", 0, 0, 0.2633], ["O", "2r", 0, 0.5, 0.2588], ["O", "4v", 0.5, 0.25, 0.2492]]}}, "values": {"formation_energy_eV_per_atom": -2.922, "energy_above_hull_meV_per_atom": 42, "band_gap_eV": 3.03, "density_g_per_cm3": 3.7, "volume_Å3_per_atom": 9.7, "magnetic_order": "antiferromagnetic", "kind_of_order_is_decided_in_this_method": true, "net_moment_μB_per_formula_unit": 0.0, "dimensions_of_bonding": 3, "is_polar": false, "nearest_neighbours_Å": {"Fe–O": 2.02, "Mg–O": 2.02, "Ca–O": 2.14}, "neighbours": {"Ca": "6 O (2 at 2.14, 2 at 2.22 and 2 at 2.25 Å) [CaO₆ octahedron]", "Mg1 and Mg2": "6 O at 2.02 to 2.14 Å [MgO₆ octahedron]", "Mg3, Mg4, Mg5, Mg6 and Mg7": "6 O at 2.07 to 2.18 Å [MgO₆ octahedron, angles 88 to 94°]", "Fe": "6 O (2 at 2.02, 2 at 2.14 and 2 at 2.22 Å) [FeO₆ octahedron, uneven bonds]", "O1": "2 Ca at 2.14 Å and 4 Mg (2 at 2.17 and 2 at 2.18 Å)", "O2, O4, O6 and O9": "6 Mg at 2.08 to 2.15 Å", "O3": "4 Mg (2 at 2.07 and 2 at 2.13 Å) and 2 Fe at 2.14 Å", "O5": "1 Fe at 2.02 Å, 4 Mg (2 at 2.15 and 2 at 2.18 Å) and 1 Ca at 2.22 Å", "O7": "5 Mg (1 at 2.02 and 4 at 2.15 Å) and 1 Ca at 2.25 Å", "O8": "5 Mg (1 at 2.05, 2 at 2.09 and 2 at 2.15 Å) and 1 Fe at 2.22 Å"}, "shortest_distances_of_other_pairs_Å": {"Mg–Mg": 2.95, "Mg–Fe": 2.98, "Ca–Mg": 3.05}, "lowest_mixture_of_other_formulas": [{"formula": "MgO", "space_group": "Fm-3m", "share_of_atoms": 0.875, "formation_energy_eV_per_atom": -3.047, "structure_is_from": "the Materials Project"}, {"formula": "Ca2Fe2O5", "space_group": "Pnma", "share_of_atoms": 0.094, "formation_energy_eV_per_atom": -2.452, "structure_is_from": "the Materials Project"}, {"formula": "CaO", "space_group": "Fm-3m", "share_of_atoms": 0.021, "formation_energy_eV_per_atom": -3.293, "structure_is_from": "the Materials Project"}, {"formula": "Fe", "share_of_atoms": 0.01}], "energy_above_that_mixture_meV_per_atom": 42}, "notes_on_the_results": {"notes": ["Through its 6 O, Ca shares edges with 12 Mg, and corners with 2 Ca (Ca–O–Ca 180°), 2 Mg and 2 Fe. Through its 6 O, each Mg shares edges with 0 to 2 Ca, 8 to 12 Mg and 0 to 2 Fe, and corners with 0 to 2 Ca, 4 to 6 Mg (Mg–O–Mg 176 to 180°) and 0 to 2 Fe. Through its 6 O, Fe shares edges with 12 Mg, and corners with 2 Ca, 2 Mg and 2 Fe (Fe–O–Fe 180°).", "Another structure of this formula, one from the Materials Project in space group P4/mmm, lies 2 meV per atom above the crystal, which counts as a tie, and has nearly the same volume.", "The lowest calculated mixture of competing phases rests on the fitted energy of Fe, with which that metal's compounds are usually off by 0.1 eV for each of its atoms, and seldom by over 0.3. Alloys and other metal-rich compounds of Fe are left out in r²SCAN+U, and one of them might lower the mixture.", "Occupations of the d shells' natural orbitals, out of 1 for each spin, with U = 2.5 eV on Fe: Fe, majority 1.00 × 4, 0.99 and minority 0.99, 0.16, 0.09, 0.05, 0.04.", "The electrons with a U may settle in several states, and this is the lowest that a search found in this cell.", "Whether the band gap is direct is left open, since the calculated cell, of 64 atoms, is nearly 32 copies of a smaller one, whose bands it folds together."]}, "run_times": {"relaxation_and_ground_state": ["The learned potential PET-OMat, first guess at the structure, which DFT may not use (32 atoms): 10 s on 4 vCPUs (AMD EPYC).", "r²SCAN+U single point, 5 runs (32 atoms, 32 k-points): from 8 s (light settings) to 38 s (spin-polarised) on 4 vCPUs (AMD EPYC), summing to 1.8 min.", "r²SCAN+U single point, 12 runs (spin-polarised): from 10 s (32 atoms, 54 k-points, light settings) to 37 s (64 atoms, 81 k-points) on 16 vCPUs (AMD EPYC), summing to 3.4 min.", "r²SCAN+U search for the lowest filling of the orbitals (32 atoms, 8 k-points, spin-polarised, light settings): 53 s on 4 vCPUs (AMD EPYC).", "r²SCAN+U search for the lowest filling of the orbitals (64 atoms, 9 k-points, spin-polarised, light settings): 13 s on 16 vCPUs (AMD EPYC).", "r²SCAN+U relaxation (32 atoms, 32 k-points, spin-polarised, 5 steps): 23 s on 16 vCPUs (AMD EPYC).", "r²SCAN+U single point with band energies, 2 runs (64 atoms, 81 k-points, spin-polarised): 41 s (bands at 8 k-points) and 92 s (bands at 33 k-points) on 16 vCPUs (AMD EPYC).", "Together these used 1.9 vCPU-hours."]}}